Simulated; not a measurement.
{"formula": "Sc2OsGa", "space_group": "P4/mmm", "property": "Bader charges", "method": {"name": "r²SCAN, with Bader's analysis of the density", "program": "our DFT code", "known_error": "In our tests on over 100 crystals, our DFT code's and VASP's mean charges of an element differed by 0.01 e in the median, and by about 0.3 e at most, in perchlorates, where our DFT code's match a calculation with all the electrons."}, "notes": ["A Bader charge is not an oxidation state: in a salt it's usually smaller, and in an alloy it also counts how the atoms share the space.", "Our own script averages the atoms' charges, and gives any maximum of the density on a bond between two like atoms of a non-metal or metalloid to those atoms.", "Electrons between the atoms, as in an electride, count as an atom's unless the density has a maximum there.", "The values leave out spin–orbit coupling."], "structure": {"cell": {"a": 3.297, "c": 6.465}, "sites": [["Sc", "2g", 0, 0, 0.2334], ["Os", "1c", 0.5, 0.5, 0], ["Ga", "1d", 0.5, 0.5, 0.5]], "relaxed_in": "r²SCAN", "starting_structure": "a calculated one from the Open Quantum Materials Database"}, "values": {"mean_charges_e": {"Sc": 1.51, "Os": -1.92, "Ga": -1.1}, "mean_basin_volumes_Å3": {"Sc": 10.5, "Os": 25.9, "Ga": 23.4}}, "ground_state": {"method": "r²SCAN", "program": "our DFT code", "energy_above_hull_meV_per_atom": 0, "magnetic_order": "none"}, "run_times": {"this_property": ["Our DFT code, r²SCAN single point with Bader charges (4 atoms, 2,800 k-points): 22 s on 4 vCPUs (Intel Xeon)."]}}